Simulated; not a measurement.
{"series": "surface segregation, as the crystal changes (dopant: N; face: (111)-2×2 with adatoms; cover: none)", "what_changes": "the crystal", "about": "These values are gathered from the members' own records, and the series may have further members that aren't given here. A pair of members is compared in the methods that have both. The methods disagree on it if two put it in opposite orders, each by more than any stated margin, and it's otherwise too close to tell if one is within that margin. Signs are counted likewise. A percentage is null where the mean size is within the margin. Agreement between methods doesn't show that they're right.", "quantities": [{"quantity": "the segregation energy from a deep layer to the lowest site in the outermost layer of the atoms that it replaces, with any cover left in place, in eV", "methods_and_checks": ["Plane-wave PAW DFT on slabs in the DFT code, with no zero-point terms. The structures were relaxed with r²SCAN+rVV10, and any other method is a single point on those. This sort of step missed our check against measurements. Against 6 measured segregation enthalpies on Si(001) and Ge(001), r²SCAN+rVV10 was off by 0.29 eV on average (53% of their mean size), and too low in 4. On the same structures the error was 0.30 eV (53%) in HSE06-D3(BJ), 0.26 eV (47%) in rev-vdW-DF2, 0.28 eV (51%) in RPBE. Of 9 differences over 0.3 eV between those cases, r²SCAN+rVV10 had the right sign in 8, and was off by 0.39 eV (72%) on average. The references are all one laboratory's, from growth that may not have reached equilibrium, and no compound was checked. RPBE has no dispersion term, so can put a state that dispersion binds, as it does a large adsorbed molecule, far too high. The methods' agreement is therefore also counted without it. "], "members": [{"member": "Ge", "note": "Its own record lists a doubt. On a finer k-mesh, r²SCAN+rVV10 gives -0.28 eV.", "r²SCAN+rVV10": -0.32, "HSE06-D3(BJ)": -0.57, "rev-vdW-DF2": 0.23, "RPBE": 0.26}, {"member": "Si", "note": "Its own record lists a doubt.", "r²SCAN+rVV10": -0.52, "HSE06-D3(BJ)": -0.64, "rev-vdW-DF2": -0.36, "RPBE": -0.35}], "agreement": {"margin": 0.03, "all methods but RPBE": {"on_each_member's_sign": {"agree": 1, "disagree": 1}, "on_each_pair's_order": {"agree": 1, "disagree": 0}}, "all methods": {"on_each_member's_sign": {"agree": 1, "disagree": 1}, "on_each_pair's_order": {"agree": 1, "disagree": 0}}, "HSE06-D3(BJ) against r²SCAN+rVV10": {"on_each_member's_sign": {"agree": 2, "disagree": 0}, "on_each_pair's_order": {"agree": 1, "disagree": 0}, "mean_difference": -0.185, "mean_absolute_difference_as_percent_of_the_mean_size": 44.0, "mean_absolute_difference_in_changes_between_members_as_percent_of_their_mean_size": 65.0}, "rev-vdW-DF2 against r²SCAN+rVV10": {"on_each_member's_sign": {"agree": 1, "disagree": 1}, "on_each_pair's_order": {"agree": 1, "disagree": 0}, "mean_difference": 0.355, "mean_absolute_difference_as_percent_of_the_mean_size": 84.5, "mean_absolute_difference_in_changes_between_members_as_percent_of_their_mean_size": 195.0}, "RPBE against r²SCAN+rVV10": {"on_each_member's_sign": {"agree": 1, "disagree": 1}, "on_each_pair's_order": {"agree": 1, "disagree": 0}, "mean_difference": 0.375, "mean_absolute_difference_as_percent_of_the_mean_size": 89.3, "mean_absolute_difference_in_changes_between_members_as_percent_of_their_mean_size": 205.0}}}, {"quantity": "the segregation energy from a deep layer to the lowest site in the second outermost layer of the atoms that it replaces, with any cover left in place, in eV", "methods_and_checks": ["Plane-wave PAW DFT on slabs in the DFT code, with no zero-point terms. The structures were relaxed with r²SCAN+rVV10, and any other method is a single point on those. This sort of step missed our check against measurements. Against 6 measured segregation enthalpies on Si(001) and Ge(001), r²SCAN+rVV10 was off by 0.29 eV on average (53% of their mean size), and too low in 4. On the same structures the error was 0.30 eV (53%) in HSE06-D3(BJ), 0.26 eV (47%) in rev-vdW-DF2, 0.28 eV (51%) in RPBE. Of 9 differences over 0.3 eV between those cases, r²SCAN+rVV10 had the right sign in 8, and was off by 0.39 eV (72%) on average. The references are all one laboratory's, from growth that may not have reached equilibrium, and no compound was checked. RPBE has no dispersion term, so can put a state that dispersion binds, as it does a large adsorbed molecule, far too high. The methods' agreement is therefore also counted without it. "], "members": [{"member": "Ge", "note": "Its own record lists a doubt. On a finer k-mesh, r²SCAN+rVV10 gives -1.55 eV.", "r²SCAN+rVV10": -1.59, "HSE06-D3(BJ)": -1.73, "rev-vdW-DF2": -1.24, "RPBE": -1.44}, {"member": "Si", "note": "Its own record lists a doubt.", "r²SCAN+rVV10": -2.12, "HSE06-D3(BJ)": -2.05, "rev-vdW-DF2": -1.99, "RPBE": -2.17}], "agreement": {"margin": 0.03, "all methods but RPBE": {"on_each_member's_sign": {"agree": 2, "disagree": 0}, "on_each_pair's_order": {"agree": 1, "disagree": 0}}, "all methods": {"on_each_member's_sign": {"agree": 2, "disagree": 0}, "on_each_pair's_order": {"agree": 1, "disagree": 0}}, "HSE06-D3(BJ) against r²SCAN+rVV10": {"on_each_member's_sign": {"agree": 2, "disagree": 0}, "on_each_pair's_order": {"agree": 1, "disagree": 0}, "mean_difference": -0.035, "mean_absolute_difference_as_percent_of_the_mean_size": 5.7, "mean_absolute_difference_in_changes_between_members_as_percent_of_their_mean_size": 39.6}, "rev-vdW-DF2 against r²SCAN+rVV10": {"on_each_member's_sign": {"agree": 2, "disagree": 0}, "on_each_pair's_order": {"agree": 1, "disagree": 0}, "mean_difference": 0.24, "mean_absolute_difference_as_percent_of_the_mean_size": 12.9, "mean_absolute_difference_in_changes_between_members_as_percent_of_their_mean_size": 41.5}, "RPBE against r²SCAN+rVV10": {"on_each_member's_sign": {"agree": 2, "disagree": 0}, "on_each_pair's_order": {"agree": 1, "disagree": 0}, "mean_difference": 0.05, "mean_absolute_difference_as_percent_of_the_mean_size": 5.4, "mean_absolute_difference_in_changes_between_members_as_percent_of_their_mean_size": 37.7}}}]}